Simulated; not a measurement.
{"formula": "SrPt3As", "space_group": "P4mm", "property": "relaxed structure and formation energy", "method": {"name": "r²SCAN", "program": "our DFT code", "known_error": "On compounds other than oxides and halides in our tests, it missed measured formation enthalpies by 0.06 eV per atom and volumes by 1.6% on average. Its competing phases and elements may have used any of our builds. Put on one zero, their energies agreed within 0.13 meV per atom in nine of ten, but about one magnetic run in fifty ended in another state."}, "notes": ["A learned potential took the relaxation's first steps, and DFT finished it. No distortion of lower symmetry was looked for, except any that an order of spins or orbitals brings, so the crystal may be unstable against one.", "The values with spin–orbit coupling rest on a further run, with no atom moved. All the others leave it out. In our tests on six compounds, our DFT code and VASP differed by 0.01 eV per atom on average in the coupling's effect on the formation energy.", "The hull is built from a list of measured and predicted phases of these elements, in the same method. Most of those were relaxed by a learned potential and then loosely by DFT, which in a few left the potential's cell as it was.", "In our tests the cohesive energies of 22 transition metals missed by 0.4 eV per atom on average, and a compound carries its elements' errors in proportion.", "The states at the Fermi level are averaged over about 0.1 eV.", "A label such as Pt1 counts that element's sites, in the structure's order.", "The formation energy is relative to fcc Sr (ferromagnetic in r²SCAN, unlike the real metal; the moments lower that metal by about 8 meV per Sr atom), fcc Pt and black As (not its usual form)."], "structure": {"cell": {"a": 4.166, "c": 5.575}, "sites": [["Sr", "1a", 0, 0, 0], ["Pt", "1b", 0.5, 0.5, 0.1529], ["Pt", "2c", 0.5, 0, 0.4884], ["As", "1b", 0.5, 0.5, 0.7289]], "relaxed_in": "r²SCAN", "before_relaxation": {"source": "a calculated one, made by putting other elements into a structure from the Materials Project or the Crystallography Open Database and relaxing it with the learned potential PET-OMat", "space_group": "P4mm", "cell": {"a": 4.189, "c": 5.64}, "sites": [["Sr", "1a", 0, 0, 0], ["Pt", "1b", 0.5, 0.5, 0.1575], ["Pt", "2c", 0.5, 0, 0.4876], ["As", "1b", 0.5, 0.5, 0.7329]]}}, "values": {"formation_energy_eV_per_atom": -0.782, "energy_above_hull_meV_per_atom": 27, "cohesive_energy_eV_per_atom": 5.12, "band_gap_eV": 0.0, "states_at_fermi_level_per_eV_per_atom": 0.62, "unenhanced_sommerfeld_coefficient_mJ_per_K2_per_mol_of_atoms": 1.45, "density_g_per_cm3": 12.83, "volume_Å3_per_atom": 19.35, "magnetic_order": "none", "formation_energy_with_spin_orbit_eV_per_atom": -0.742, "band_gap_with_spin_orbit_eV": 0.0, "states_at_fermi_level_with_spin_orbit_per_eV_per_atom": 0.61, "dimensions_of_bonding": 3, "is_polar": true, "nearest_neighbours_Å": {"Pt–As": 2.36, "Sr–Pt": 3.07}, "neighbours": {"Sr": "12 Pt (4 at 3.07, 4 at 3.43 and 4 at 3.53 Å) and 4 As at 3.31 Å", "Pt1": "1 As at 2.36 Å, 4 Pt at 2.80 Å and 4 Sr at 3.07 Å", "Pt2": "2 As at 2.48 Å (114° apart), 6 Pt (2 at 2.80 and 4 at 2.95 Å) and 4 Sr (2 at 3.43 and 2 at 3.53 Å)", "As": "5 Pt (1 at 2.36 and 4 at 2.48 Å) and 4 Sr at 3.31 Å"}, "lowest_mixture_of_other_formulas": [{"formula": "Sr2Pt8As", "space_group": "Amm2", "share_of_atoms": 0.667, "formation_energy_eV_per_atom": -0.712, "structure_is_by_analogy": true}, {"formula": "SrPtAs", "space_group": "I4_1md", "share_of_atoms": 0.2, "formation_energy_eV_per_atom": -1.164, "structure_is_from": "Alexandria"}, {"formula": "SrPt4As6", "space_group": "C2/c", "share_of_atoms": 0.133, "formation_energy_eV_per_atom": -0.769, "structure_is_from": "the Materials Project"}], "energy_above_that_mixture_meV_per_atom": 27}, "notes_on_the_results": {"notes": ["Through its 4 As, Sr shares edges with 4 Sr, and corners with 4 Sr (Sr–As–Sr 126°). That count leaves out Pt.", "Another structure of this formula, one from Alexandria in space group I4mm, lies 27 meV per atom above the crystal.", "No lower state came from starting with parallel or opposed spins."]}, "run_times": {"relaxation_and_ground_state": ["Our DFT code, r²SCAN single point, 13 runs: from 8 s (5 atoms, 96 k-points, spin-polarised) to 34 s (10 atoms, 180 k-points, spin-polarised, light settings) on 4 vCPUs (AMD EPYC), summing to 3.6 min.", "Our DFT code, r²SCAN relaxation, 2 runs (5 atoms, 5 steps): 17 s (392 k-points) and 23 s (864 k-points) on 4 vCPUs (AMD EPYC).", "Our DFT code, r²SCAN single point with band energies (5 atoms, 490 k-points, bands at 205 k-points): 20 s on 4 vCPUs (AMD EPYC).", "Our DFT code, r²SCAN single point with density of states (5 atoms, 216 k-points, 1,728-point k-mesh for the density of states): 20 s on 4 vCPUs (AMD EPYC).", "Our DFT code, r²SCAN+SOC single point with density of states (5 atoms, 216 k-points, 1,728-point k-mesh for the density of states): 17 s on 16 vCPUs (AMD EPYC).", "Together these used 24 vCPU-minutes."]}}